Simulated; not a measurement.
{"formula": "HfFeAs", "space_group": "P4/nmm", "property": "Bader charges", "method": {"name": "r²SCAN, with Bader's analysis of the density", "program": "our DFT code", "known_error": "In our tests on over 100 crystals, our DFT code's and VASP's mean charges of an element differed by 0.01 e in the median, and by about 0.3 e at most, in perchlorates, where our DFT code's match a calculation with all the electrons."}, "notes": ["A Bader charge is not an oxidation state: in a salt it's usually smaller, and in an alloy it also counts how the atoms share the space.", "Our own script averages the atoms' charges, and gives any maximum of the density on a bond between two like atoms of a non-metal or metalloid to those atoms.", "Electrons between the atoms, as in an electride, count as an atom's unless the density has a maximum there.", "The values leave out spin–orbit coupling.", "The remaining notes are on the crystal's structure and ground state.", "r²SCAN puts the magnetic metals Cr, Fe and Co too low in energy beside many of their compounds, so one that has been made can seem unstable, most of all where that element is among its competing phases.", "In square sheets of Fe in tetrahedra, r²SCAN gives moments that are too large, and often a gap. Real crystals with such sheets are mostly metals, with smaller moments or, as in FeSe and LiFeAs, no magnetic order.", "r²SCAN can give a metal moments that are too large, or that the real one lacks, and can choose the wrong order."], "values": {"mean_charges_e": {"Hf": 1.36, "Fe": 0.21, "As": -1.57}, "mean_basin_volumes_Å3": {"Hf": 14.8, "Fe": 12.1, "As": 20.2}}, "structure": {"origin_choice": 2, "cell": {"a": 3.68, "c": 6.962}, "sites": [["Hf", "2c", 0.25, 0.25, 0.3583], ["Fe", "2a", 0.75, 0.25, 0], ["As", "2c", 0.25, 0.25, 0.7537]], "relaxed_in": "r²SCAN", "starting_structure": "a calculated one from the Alexandria database"}, "ground_state": {"method": "r²SCAN", "program": "our DFT code", "energy_above_hull_meV_per_atom": 86, "magnetic_order": "antiferromagnetic"}, "run_times": {"this_property": ["Our DFT code, r²SCAN single point with Bader charges (12 atoms, 484 k-points, spin-polarised): 12 s on 16 vCPUs (AMD EPYC)."]}}